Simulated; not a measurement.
{"formula": "Ti6Sn2S", "space_group": "P-62m", "property": "relaxed structure and formation energy", "method": {"name": "r²SCAN", "program": "dft", "known_error": "On alloys and other crystals with few anions or none in our tests, it missed measured formation enthalpies by 0.05 eV per atom and volumes by 1.5% on average. Its competing phases and elements may have used any of our builds. Put on one zero, their energies agreed within 0.13 meV per atom in nine of ten, but about one magnetic run in fifty ended in another state."}, "notes": ["A learned potential took the relaxation's first steps, and DFT finished it. No distortion of lower symmetry was looked for, except any that an order of spins or orbitals brings, so the crystal may be unstable against one.", "The values with spin–orbit coupling rest on a further run, with no atom moved. All the others leave it out.", "The hull is built from a list of measured and predicted phases of these elements, in the same method. Most of those were relaxed by a learned potential and then loosely by DFT, which in a few left the potential's cell as it was.", "In our tests the cohesive energies of 22 transition metals missed by 0.4 eV per atom on average, and a compound carries its elements' errors in proportion.", "The states at the Fermi level are averaged over about 0.1 eV.", "A label such as Ti1 counts that element's sites, in the structure's order.", "Our list of phases has no other structure of this formula, so none was compared."], "structure": {"cell": {"a": 7.236, "c": 3.411}, "sites": [["Ti", "3f", 0.2402, 0, 0], ["Ti", "3g", 0.6366, 0, 0.5], ["Sn", "2c", "1/3", "2/3", 0], ["S", "1b", 0, 0, 0.5]], "relaxed_in": "r²SCAN", "before_relaxation": {"source": "a guess, made by putting other elements into another crystal's structure, and relaxing or resizing it with learned potentials", "space_group": "P-62m", "cell": {"a": 7.21, "c": 3.439}, "sites": [["Ti", "3f", 0.239, 0, 0], ["Ti", "3g", 0.6316, 0, 0.5], ["Sn", "2c", "1/3", "2/3", 0], ["S", "1b", 0, 0, 0.5]]}}, "values": {"formation_energy_eV_per_atom": -0.655, "energy_above_hull_meV_per_atom": 3, "cohesive_energy_eV_per_atom": 4.83, "band_gap_eV": 0.0, "states_at_fermi_level_per_eV_per_atom": 0.76, "unenhanced_sommerfeld_coefficient_mJ_per_K2_per_mol_of_atoms": 1.78, "density_g_per_cm3": 5.98, "volume_Å3_per_atom": 17.18, "magnetic_order": "none", "formation_energy_with_spin_orbit_eV_per_atom": -0.656, "band_gap_with_spin_orbit_eV": 0.0, "states_at_fermi_level_with_spin_orbit_per_eV_per_atom": 0.75, "dimensions_of_bonding": 3, "is_polar": false, "nearest_neighbours_Å": {"Ti–S": 2.43, "Ti–Sn": 2.81}, "neighbours": {"Ti1": "2 S at 2.43 Å (89° apart), 2 Sn at 2.81 Å and 10 Ti at 2.88 to 3.41 Å", "Ti2": "1 S at 2.63 Å, 4 Sn at 2.87 Å and 8 Ti (4 at 2.88, 2 at 3.34 and 2 at 3.41 Å)", "Sn": "9 Ti (3 at 2.81 and 6 at 2.87 Å) and 2 Sn at 3.41 Å", "S": "9 Ti (6 at 2.43 and 3 at 2.63 Å) [STi₉ tricapped trigonal prism]"}, "lowest_mixture_of_other_formulas": [{"formula": "Ti2Sn", "space_group": "P6_3/mmc", "share_of_atoms": 0.667, "formation_energy_eV_per_atom": -0.382, "structure_is_from": "the Materials Project"}, {"formula": "Ti2S", "space_group": "Pnnm", "share_of_atoms": 0.333, "formation_energy_eV_per_atom": -1.209, "structure_is_from": "the Materials Project"}], "energy_above_that_mixture_meV_per_atom": 3}, "notes_on_the_results": {"notes": ["The formation energy is relative to ω-Ti (lower in r²SCAN than its usual form), grey Sn and orthorhombic S₈.", "The relaxed crystal is itself among the listed phases, one built by analogy with a form of Ti₆Sb₂S.", "Weak moments appear on a coarse mesh of k-points, but not on the finest."]}, "run_times": {"relaxation_and_ground_state": ["The learned potential PET-MAD, first guess at the structure, which DFT may not use (9 atoms): 13 s on 4 vCPUs (Intel Xeon).", "r²SCAN single point, 11 runs (9 atoms): from 9 s (250 k-points, light settings) to 49 s (735 k-points, spin-polarised) on 4 vCPUs (AMD EPYC), summing to 4.4 min.", "r²SCAN single point, 2 runs (18 atoms, spin-polarised, light settings): 11 s (5×5×5 k-mesh) and 19 s (180 k-points) on 16 vCPUs (AMD EPYC).", "r²SCAN relaxation (9 atoms, 275 k-points, spin-polarised, 7 steps): 24 s on 16 vCPUs (AMD EPYC).", "r²SCAN single point with band energies (9 atoms, 432 k-points, bands at 140 k-points): 11 s on 16 vCPUs (AMD EPYC).", "r²SCAN single point with density of states (9 atoms, 144 k-points, 1,152-point k-mesh for the density of states): 17 s on 4 vCPUs (AMD EPYC).", "r²SCAN+SOC single point with density of states (9 atoms, 144 k-points, 1,152-point k-mesh for the density of states): 21 s on 16 vCPUs (AMD EPYC).", "Together these used 43 vCPU-minutes."]}}